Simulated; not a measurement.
{"formula": "Rb2LiCoBr6", "space_group": "P-3m1", "property": "magnetic ground state among collinear orders", "method": {"name": "r²SCAN+U+rVV10 (U = 2.3 eV on Co)", "program": "dft", "known_error": "On oxides and halides with a U in our tests, it told rightly whether a magnet has a net moment or is an antiferromagnet in 158 of 184, missed measured ordered moments by 0.3 μB on average, and gave an order to 10 of 11 that really have none. Its competing phases and elements may have used any of our builds. Put on one zero, their energies agreed within 0.13 meV per atom in nine of ten, but about one magnetic run in fifty ended in another state."}, "notes": ["The moments are spins alone, and a site's is that within a sphere whose radius is about 0.4 of its atom's shortest bond.", "In our tests on five chlorides and bromides, the gap in r²SCAN with a U was up to 1.5 eV too narrow."], "caution": "Some of these results are doubtful; see the notes after them.", "values": {"magnetic_order": "antiferromagnetic", "kind_of_order_is_decided_in_this_method": true, "net_moment_μB_per_formula_unit": 0.0, "site_moments_μB": {"Co": [2.85, -2.85], "Br": [0.11, -0.11]}, "list_of_orders": [{"order": "the ground state's order (spins opposed in all of the Co–Co pairs at 6.25 Å and 2/3 at 7.30 Å)", "energy_meV_per_magnetic_atom": -31}, {"order": "spins opposed in none of the Co–Co pairs at 6.25 Å and 2/3 at 7.30 Å", "energy_meV_per_magnetic_atom": -28}, {"order": "spins opposed in all of the Co–Co pairs at 6.25 Å and none at 7.30 Å", "energy_meV_per_magnetic_atom": -2.7}, {"order": "parallel spins", "energy_meV_per_magnetic_atom": 0}]}, "structure": {"cell": {"a": 7.299, "c": 6.246}, "sites": [["Rb", "2d", "1/3", "2/3", 0.2625], ["Li", "1a", 0, 0, 0], ["Co", "1b", 0, 0, 0.5], ["Br", "6i", 0.1642, 0.8358, 0.7345]], "relaxed_in": "r²SCAN+U+rVV10 (U = 2.3 eV on Co)", "starting_structure": "a calculated one, made by putting other elements into a structure from the Materials Project or the Crystallography Open Database and relaxing it with the learned potential PET-OMat"}, "ground_state": {"method": "r²SCAN+U+rVV10", "program": "dft", "energy_above_hull_meV_per_atom": 66}, "notes_on_the_results": {"notes": ["By their coarse meshes of k-points, the list's energies can be several meV off.", "Spins are opposed in all of the Co–Co pairs at 6.25 Å and in 2/3 at 7.30 Å. The spins form alternating (011) layers, 4.4 Å apart. With its spins parallel, the net moment is 4.00 μB per formula unit, which counts the spin outside the spheres too.", "This is the lowest state found from nine collinear starts. The list's distances and energies, per Co, are from rougher runs with fewer k-points, on one structure close to the final one. With the two compared states relaxed and with the full k-points, this state lies 31 meV per Co below parallel spins.", "By our own fit to the orders' energies, the couplings compete. So a non-collinear order, which this search leaves out, may be lower.", "In its magnetic order, a distortion strains the crystal by up to 0.4%, which is averaged out in the structure that is given.", "The electrons with a U may settle in several states, and this is the lowest that a search found in this cell."]}}